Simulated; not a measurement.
{"formula": "Ca2Pd3As2", "space_group": "C2/m", "property": "electric field gradients and quadrupole couplings", "method": {"name": "r²SCAN", "program": "dft", "known_error": "In our tests on 74 crystals, 83 quadrupole couplings of various elements lay typically 10% from the measured ones, and within 25% four times in five, though small ones can be far off."}, "notes": ["The gradients are for atoms at rest. Vzz is the tensor's principal value of largest size. A coupling is the size of eQVzz/h, for the isotope's tabulated quadrupole moment Q (Stone, IAEA, INDC(NDS)-0833, 2021). A site's number counts its element's sites in the structure's order."], "caution": "Some of these results are doubtful; see the notes after them.", "values": {"sites": {"Ca": {"Vzz_1e21_V_per_m2": 1.91, "asymmetry": 0.28, "isotope": "43Ca", "quadrupole_coupling_size_MHz": 1.89, "highest_NQR_line_MHz": 0.401}, "Pd1": {"Vzz_1e21_V_per_m2": null}, "Pd2": {"Vzz_1e21_V_per_m2": null}, "As": {"Vzz_1e21_V_per_m2": -10.4, "asymmetry": 0.38, "Vzz_axis": "at 88° to its shortest bond (to Pd)", "isotope": "75As", "quadrupole_coupling_size_MHz": 78.3, "highest_NQR_line_MHz": 40.1}}}, "structure": {"cell": {"a": 10.23, "b": 4.123, "c": 6.93, "beta": 113.18}, "sites": [["Ca", "4i", 0.3685, 0, 0.2356], ["Pd", "2a", 0, 0, 0], ["Pd", "4i", 0.132, 0, 0.4353], ["As", "4i", 0.3473, 0, 0.7811]], "relaxed_in": "r²SCAN", "starting_structure": "a calculated one from the Alexandria database"}, "ground_state": {"method": "r²SCAN", "program": "dft", "energy_above_hull_meV_per_atom": 81, "magnetic_order": "none"}, "notes_on_the_results": {"notes": ["In 10²¹ V/m², Vzz comes out as +6.7 (asymmetry 0.45) at Pd1 and +2.19 (asymmetry 0.90) at Pd2. That isn't given as a value, since it's what is left of large parts that cancel, on which our codes have disagreed.", "By Löwdin's projections, As's p orbital along the axis of Vzz holds 1.40 electrons, and the two across it 1.22 each on average. These counts move charge from anions to cations, so they compare only between sites with like neighbours, and to about 0.03 electron. In our tests an imbalance of under 0.2 electron followed the gradient poorly.", "At Ca, a coarser mesh of k-points may change the gradient by up to a quarter, or by 0.04 × 10²¹ V/m² where it is small.", "Where the asymmetry is near 1, Vzz's sign and axis say little."]}, "run_times": {"this_property": ["r²SCAN single point with electric field gradients, 2 runs (7 atoms): 18 s (1,470 k-points) and 37 s (2,800 k-points) on 16 vCPUs (AMD EPYC).", "r²SCAN single point (7 atoms, 756 k-points): 13 s on 16 vCPUs (AMD EPYC).", "Together these used 18 vCPU-minutes."]}}